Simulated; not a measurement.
{"material": "ZrAl₃ on 6H-SiC(0001)", "family": "contacts to silicon carbide", "design": {"semiconductor": "6H-SiC", "face": "(0001)", "contact": "ZrAl3"}, "name": "ZrAl₃ on 6H-SiC(0001)", "semiconductor": "6H-SiC", "semiconductor_face": "(0001)", "contact": "ZrAl3", "contact_structure": "relaxed from COD 2100751", "contact_space_group": "I4/mmm", "spin": "none, so any magnetic order is left out", "terminating_element": null, "segregated_element": null, "method": "Periodic cells of alternating semiconductor and contact, each with two interfaces and its own orientation of the contact, which takes the strain. The learned potential PET-MAD chose each cell's endings and arrangement. Our DFT code then relaxed all but the semiconductor's middle in r²SCAN (PAW, 480 eV). A barrier joins r²SCAN's Fermi level to the bulk's HSE06 band edges through the electrostatic potential in that middle, with spin–orbit coupling in the valence edge. It is the named face's, and the interface energy is the mean of that face's and the opposite one's. The interface energy is against the bulk semiconductor and the strained contact, whose strain energy is the learned potential's, at the chemical potentials given, which are in the middle of any range that is left free, and against the pure element for any added atoms. That with no reservoir has each cell at the potentials that favour it least, of those that the two crystals allow. A relaxation has settled once its forces are under 0.12 eV/Å and the next step promises under 0.03 eV, or once they are under 0.35 eV/Å and two steps have gained under 0.03 eV.", "check_against_measurements": {"summary": "This method failed its comparison with measurements on such contacts. Against 8 published barriers of cleanly laid or reacted contacts on bare 6H-SiC, it was 0.39 eV off (root mean square), and 0.18 eV too high on average. Seven more, on oxygen-covered 3C-SiC, were 0.71 eV too low. Over all 15, the difference between two contacts was 0.51 eV off, which is worse than the 0.41 eV of predicting none, and had the right sign in only 12 of 23 pairs that differ by 0.2 eV or more. Most compounds, and interface energies, are unchecked. The calculated gaps are 0.11 to 0.14 eV under the measured ones in Hara's thesis (Kyoto University). So these values are this method's, and aren't known to be a real contact's.", "properties": {}}, "notes": ["on this polar face the barrier is rough, as the potential's slope in the semiconductor's middle is followed in a straight line to the face", "every interface is clean and at 0 K; the search lets the outer 3 to 4 Å of each crystal mix, which for a reactive metal can take up most or all of the contact, as that may be only 11 Å thick", "the search is short and can miss the lowest arrangement, and the barriers have no image lowering or band bending", "the k-mesh is shifted to leave out the zone's centre, so states at a band's very edge aren't sampled; a negative barrier means that the Fermi level lies in the band, and its size is rough", "VASP supplied the band edges' small steps from the k-mesh to the true extrema, and the spin–orbit shift", "the search could add or remove outer atoms, so the element that meets the contact needn't be the one that usually ends this face"], "electron_barrier_eV": 0.81, "hole_barrier_eV": 2.1, "hse06_band_gap_eV": 2.91, "interface_energy_J_per_m2": 1.95, "interface_energy_with_no_reservoir_J_per_m2": 2.18, "values_are": "means over the cells", "cells_without_a_result": 0, "barrier_standard_error_eV": 0.19, "barrier_standard_error_is": "from the 0.27 eV by which such a contact's cells usually scatter", "chemical_potentials_against_the_elements_eV": {"Si": -0.36, "C": -0.36, "Zr": -1.06, "Al": -0.35}, "cells": [{"contact_face": "(001)", "contact_strains_percent": [-2.1, -5.8], "area_angstrom2": 73.8, "formula": "C81Al57Si81Zr21", "electron_barrier_eV": 0.63, "hole_barrier_eV": 2.28, "interface_energy_J_per_m2": 1.76, "rough_electron_barrier_at_the_opposite_face_eV": 2.16, "k_mesh": [6, 2, 1], "largest_force_eV_per_angstrom": 0.101, "relaxation_settled": true, "thickest_mixed_layer_angstrom": 0.0, "contact_atoms": 78, "contact_atoms_over_3.6_angstrom_from_the_semiconductors": 60, "structure_from_the_learned_potential": {"lattice_angstrom": [[0.0, 5.329, 0.0], [-13.845, -2.664, 0.0], [-0.846, -2.208, 40.518]], "species": ["Al", "Al", "Al", "Al", "Al", "Zr", "Zr", "Zr", "Zr", "Zr", "Al", "Al", "Al", "Al", "Al", "Al", "Al", "Al", "Al", "C", "C", "C", "C", "C", "C", "C", "C", "C", "Si", "Si", "Si", "Si", "Si", "Si", "Si", "Si", "Si", "C", "C", "C", "C", "C", "C", "C", "C", "C", "Si", "Si", "Si", "Si", "Si", "Si", "Si", "Si", "Si", "C", "C", "C", "C", "C", "C", "C", "C", "C", "Si", "Si", "Si", "Si", "Si", "Si", "Si", "Si", "Si", "C", "C", "C", "C", "C", "C", "C", "C", "C", "Si", "Si", "Si", "Si", "Si", "Si", "Si", "Si", "Si", "C", "C", "C", "C", "C", "C", "C", "C", "C", "Si", "Si", "Si", "Si", "Si", "Si", "Si", "Si", "Si", "C", "C", "C", "C", "C", "C", "C", "C", "C", "Si", "Si", "Si", "Si", "Si", "Si", "Si", "Si", "Si", "C", "C", "C", "C", "C", "C", "C", "C", "C", "Si", "Si", "Si", "Si", "Si", "Si", "Si", "Si", "Si", "C", "C", "C", "C", "C", "C", "C", "C", "C", "Si", "Si", "Si", "Si", "Si", "Si", "Si", "Si", "Si", "C", "C", "C", "C", "C", "C", "C", "C", "C", "Si", "Si", "Si", "Si", "Si", "Si", "Si", "Si", "Si", "Zr", "Zr", "Al", "Zr", "Zr", "Zr", "Zr", "Al", "Al", "Al", "Al", "Al", "Al", "Al", "Al", "Al", "Al", "Al", "Al", "Al", "Al", "Al", "Al", "Al", "Zr", "Zr", "Zr", "Zr", "Zr", "Al", "Al", "Al", "Al", "Al", "Al", "Al", "Al", "Al", "Al", "Zr", "Zr", "Zr", "Zr", "Zr", "Al", "Al", "Al", "Al", "Al", "Al", "Al", "Al", "Al", "Al", "Al", "Al", "Al", "Al", "Al"], "cartesian_positions_angstrom": [[-10.304, -0.472, -14.588], [-2.019, 2.206, -14.567], [-13.09, 2.198, -14.535], [-4.805, -0.414, -14.642], [-7.525, 2.162, -14.634], [-7.545, -0.509, -14.604], [-4.78, 2.257, -14.595], [-10.289, 2.197, -14.522], [-2.039, 4.867, -14.521], [-13.081, -0.466, -14.489], [-6.162, 3.564, -12.417], [-9.07, -1.76, -12.388], [-3.256, 3.486, -12.383], [-0.349, 3.582, -12.348], [-11.985, -1.876, -12.343], [-1.095, 0.908, -12.33], [-4.248, 0.857, -12.337], [-11.213, 0.792, -12.33], [-8.047, 0.856, -12.333], [-6.153, 3.555, -10.402], [-7.718, 0.897, -10.385], [-4.587, 0.872, -10.382], [-9.229, -1.77, -10.372], [-1.503, 0.899, -10.365], [-3.081, 3.546, -10.371], [-10.805, 0.875, -10.364], [-0.02, 3.562, -10.362], [-12.286, -1.785, -10.355], [-6.152, 1.772, -9.827], [-7.691, -0.888, -9.785], [-9.258, 1.781, -9.783], [-4.616, 4.433, -9.779], [-1.549, 4.448, -9.77], [-3.052, 1.777, -9.774], [-13.822, -0.878, -9.764], [-10.762, -0.89, -9.758], [-12.329, 1.779, -9.756], [-6.153, 1.774, -7.902], [-7.69, -0.887, -7.88], [-9.241, 1.777, -7.876], [-4.619, 4.438, -7.873], [-3.072, 1.774, -7.87], [-1.546, 4.443, -7.866], [-13.836, -0.886, -7.861], [-10.765, -0.89, -7.857], [-12.314, 1.775, -7.856], [-7.692, 2.661, -7.26], [-4.618, 2.661, -7.254], [-6.155, 0.002, -7.254], [-1.536, 2.665, -7.242], [-9.228, 0.0, -7.244], [-0.006, 0.001, -7.237], [-3.082, -0.001, -7.242], [-10.773, 2.663, -7.236], [-12.302, -0.0, -7.232], [-12.307, -0.0, -5.335], [-9.228, 0.0, -5.343], [-10.769, 2.664, -5.338], [-6.154, 0.001, -5.35], [-7.691, 2.664, -5.352], [-3.08, -0.0, -5.343], [-4.618, 2.663, -5.349], [-0.004, 0.0, -5.338], [-1.54, 2.664, -5.341], [-0.001, 1.776, -4.721], [-10.767, -0.888, -4.722], [-12.308, 1.777, -4.721], [-7.69, -0.889, -4.727], [-9.228, 1.776, -4.725], [-4.618, 4.44, -4.726], [-6.154, 1.776, -4.727], [-1.541, 4.441, -4.722], [-3.08, 1.776, -4.725], [0.0, 1.776, -2.831], [-10.768, -0.888, -2.831], [-12.307, 1.776, -2.831], [-7.692, -0.888, -2.831], [-9.23, 1.776, -2.831], [-4.615, 4.441, -2.831], [-6.153, 1.776, -2.831], [-1.538, 4.441, -2.831], [-3.077, 1.776, -2.831], [-1.538, 0.888, -2.204], [-12.307, -1.776, -2.204], [0.0, 3.553, -2.204], [-9.23, -1.776, -2.204], [-10.768, 0.888, -2.204], [-6.153, 3.553, -2.204], [-7.692, 0.888, -2.204], [-3.077, 3.553, -2.204], [-4.615, 0.888, -2.204], [-1.538, 0.888, -0.317], [-12.307, -1.776, -0.317], [0.0, 3.553, -0.317], [-9.23, -1.776, -0.317], [-10.768, 0.888, -0.317], [-6.153, 3.553, -0.317], [-7.692, 0.888, -0.317], [-3.077, 3.553, -0.317], [-4.615, 0.888, -0.317], [-12.307, 0.0, 0.314], [-9.23, 0.0, 0.314], [-10.768, 2.664, 0.314], [-6.153, 0.0, 0.314], [-7.692, 2.664, 0.314], [-3.077, 0.0, 0.314], [-4.615, 2.664, 0.314], [0.0, 0.0, 0.314], [-1.538, 2.664, 0.314], [-12.307, 0.0, 2.206], [-9.23, 0.0, 2.206], [-10.768, 2.664, 2.206], [-6.153, 0.0, 2.206], [-7.692, 2.664, 2.206], [-3.077, 0.0, 2.206], [-4.615, 2.664, 2.206], [0.0, 0.0, 2.206], [-1.538, 2.664, 2.206], [-1.538, 0.888, 2.831], [-12.307, -1.776, 2.831], [0.0, 3.553, 2.831], [-9.23, -1.776, 2.831], [-10.768, 0.888, 2.831], [-6.153, 3.553, 2.831], [-7.692, 0.888, 2.831], [-3.077, 3.553, 2.831], [-4.615, 0.888, 2.831], [-1.532, 0.887, 4.727], [-12.308, -1.776, 4.734], [0.001, 3.548, 4.728], [-9.232, -1.774, 4.731], [-10.771, 0.892, 4.728], [-6.158, 3.553, 4.722], [-7.695, 0.886, 4.724], [-3.075, 3.557, 4.72], [-4.615, 0.893, 4.718], [0.0, 1.775, 5.361], [-10.771, -0.882, 5.35], [-12.313, 1.774, 5.352], [-7.693, -0.889, 5.351], [-9.229, 1.776, 5.345], [-4.618, 4.445, 5.329], [-6.158, 1.774, 5.337], [-1.533, 4.438, 5.347], [-3.071, 1.78, 5.332], [-4.617, -0.881, 7.212], [-3.07, 1.784, 7.219], [-6.16, 1.773, 7.234], [-1.531, 4.438, 7.249], [-10.77, -0.877, 7.251], [-9.225, 1.775, 7.246], [-12.318, 1.773, 7.256], [-7.689, -0.888, 7.261], [-13.848, -0.888, 7.278], [-4.615, 2.67, 7.814], [-3.078, 0.005, 7.822], [-10.773, 2.666, 7.837], [-6.14, 0.0, 7.862], [-9.228, 0.003, 7.878], [-1.549, 2.666, 7.886], [-7.689, 2.662, 7.874], [-12.308, 0.003, 7.897], [-0.005, 5.328, 7.896], [-4.621, 2.67, 9.685], [-3.083, 0.007, 9.7], [-10.781, 2.667, 9.715], [-6.122, -0.003, 9.788], [-9.22, 0.002, 9.801], [-1.568, 2.667, 9.816], [-7.688, 2.664, 9.801], [-12.315, 0.002, 9.829], [-0.014, 5.334, 9.836], [-6.119, 1.781, 10.358], [-4.568, 4.419, 10.36], [-3.137, 1.761, 10.362], [-1.588, 4.46, 10.392], [-10.759, -0.919, 10.38], [-9.267, 1.799, 10.375], [-7.659, -0.881, 10.377], [-12.288, 1.799, 10.409], [-0.024, 1.788, 10.438], [-7.732, 2.647, 12.482], [-1.784, 2.654, 12.5], [-4.727, 2.692, 12.5], [-12.163, 0.011, 12.513], [-5.927, -0.003, 12.526], [-0.063, 5.314, 12.606], [-9.174, 0.008, 12.472], [-10.838, 2.674, 12.652], [-3.016, 0.029, 12.613], [-7.024, 1.308, 14.916], [-4.235, 1.324, 14.866], [-7.019, -1.332, 14.916], [-4.226, 4.012, 14.861], [-12.628, -1.346, 15.001], [-9.83, 1.331, 14.946], [-12.624, 1.336, 15.014], [-9.826, -1.331, 14.95], [-1.445, 3.996, 15.008], [-1.455, 1.305, 15.004], [-0.09, -0.009, 17.125], [-11.183, -0.005, 17.142], [-5.633, -0.007, 17.061], [-2.849, 2.658, 17.136], [-8.381, 2.658, 17.085], [-11.15, 2.659, 17.19], [-8.407, -0.007, 17.202], [-2.869, -0.006, 17.2], [-0.095, 2.656, 17.3], [-5.603, 2.658, 17.173], [-1.483, 1.321, 19.345], [-12.541, 1.328, 19.344], [-7.005, 1.326, 19.292], [-4.243, 3.992, 19.308], [-9.78, -1.344, 19.313], [-1.481, 3.994, 19.345], [-12.544, -1.347, 19.345], [-7.005, -1.34, 19.292], [-4.246, 1.325, 19.308], [-9.78, 1.326, 19.313], [-2.853, -0.005, 21.433], [-0.087, 2.656, 21.446], [-8.39, -0.013, 21.397], [-5.625, 2.664, 21.4], [-11.163, 2.654, 21.432], [-0.087, -0.009, 21.565], [-11.161, -0.011, 21.528], [-5.623, -0.001, 21.49], [-2.858, 2.659, 21.528], [-8.394, 2.652, 21.498], [-1.474, 1.309, 23.748], [-12.545, 1.336, 23.747], [-7.008, 1.327, 23.666], [-4.239, 4.021, 23.71], [-9.78, -1.368, 23.707], [-1.471, 3.969, 23.751], [-12.549, -1.324, 23.75], [-7.008, -1.336, 23.685], [-4.239, 1.352, 23.706], [-9.777, 1.296, 23.703]]}, "structure_relaxed_in_r2scan": {"lattice_angstrom": [[0.0, 5.329, 0.0], [-13.845, -2.664, 0.0], [-0.854, -2.205, 40.509]], "species": ["Al", "Al", "Al", "Al", "Al", "Zr", "Zr", "Zr", "Zr", "Zr", "Al", "Al", "Al", "Al", "Al", "Al", "Al", "Al", "Al", "C", "C", "C", "C", "C", "C", "C", "C", "C", "Si", "Si", "Si", "Si", "Si", "Si", "Si", "Si", "Si", "C", "C", "C", "C", "C", "C", "C", "C", "C", "Si", "Si", "Si", "Si", "Si", "Si", "Si", "Si", "Si", "C", "C", "C", "C", "C", "C", "C", "C", "C", "Si", "Si", "Si", "Si", "Si", "Si", "Si", "Si", "Si", "C", "C", "C", "C", "C", "C", "C", "C", "C", "Si", "Si", "Si", "Si", "Si", "Si", "Si", "Si", "Si", "C", "C", "C", "C", "C", "C", "C", "C", "C", "Si", "Si", "Si", "Si", "Si", "Si", "Si", "Si", "Si", "C", "C", "C", "C", "C", "C", "C", "C", "C", "Si", "Si", "Si", "Si", "Si", "Si", "Si", "Si", "Si", "C", "C", "C", "C", "C", "C", "C", "C", "C", "Si", "Si", "Si", "Si", "Si", "Si", "Si", "Si", "Si", "C", "C", "C", "C", "C", "C", "C", "C", "C", "Si", "Si", "Si", "Si", "Si", "Si", "Si", "Si", "Si", "C", "C", "C", "C", "C", "C", "C", "C", "C", "Si", "Si", "Si", "Si", "Si", "Si", "Si", "Si", "Si", "Zr", "Zr", "Al", "Zr", "Zr", "Zr", "Zr", "Al", "Al", "Al", "Al", "Al", "Al", "Al", "Al", "Al", "Al", "Al", "Al", "Al", "Al", "Al", "Al", "Al", "Zr", "Zr", "Zr", "Zr", "Zr", "Al", "Al", "Al", "Al", "Al", "Al", "Al", "Al", "Al", "Al", "Zr", "Zr", "Zr", "Zr", "Zr", "Al", "Al", "Al", "Al", "Al", "Al", "Al", "Al", "Al", "Al", "Al", "Al", "Al", "Al", "Al"], "cartesian_positions_angstrom": [[-10.306, -0.468, -14.568], [-2.015, 2.189, -14.57], [-13.079, 2.193, -14.529], [-4.792, -0.403, -14.64], [-7.528, 2.138, -14.653], [-7.543, -0.542, -14.586], [-4.781, 2.276, -14.577], [-10.279, 2.204, -14.531], [-2.032, 4.846, -14.535], [-13.084, -0.472, -14.503], [-6.16, 3.558, -12.372], [-9.069, -1.798, -12.362], [-3.253, 3.546, -12.36], [-0.316, 3.541, -12.338], [-11.995, -1.82, -12.337], [-1.128, 0.861, -12.324], [-4.331, 0.915, -12.3], [-11.189, 0.856, -12.317], [-7.984, 0.828, -12.31], [-6.154, 3.559, -10.385], [-7.713, 0.904, -10.37], [-4.596, 0.868, -10.362], [-9.226, -1.766, -10.371], [-1.509, 0.904, -10.369], [-3.083, 3.544, -10.369], [-10.801, 0.869, -10.365], [-0.021, 3.567, -10.361], [-12.287, -1.791, -10.361], [-6.153, 1.778, -9.8], [-7.692, -0.887, -9.773], [-9.255, 1.783, -9.776], [-4.615, 4.428, -9.765], [-1.55, 4.448, -9.767], [-3.058, 1.777, -9.767], [-13.825, -0.879, -9.764], [-10.764, -0.893, -9.758], [-12.324, 1.776, -9.753], [-6.153, 1.772, -7.889], [-7.691, -0.885, -7.872], [-9.24, 1.776, -7.874], [-4.617, 4.437, -7.867], [-3.072, 1.773, -7.869], [-1.545, 4.444, -7.866], [-13.836, -0.886, -7.864], [-10.766, -0.892, -7.859], [-12.314, 1.773, -7.857], [-7.692, 2.662, -7.258], [-4.616, 2.661, -7.252], [-6.153, -0.001, -7.25], [-1.536, 2.665, -7.246], [-9.23, 0.0, -7.246], [-0.004, 0.001, -7.241], [-3.08, -0.002, -7.242], [-10.773, 2.663, -7.24], [-12.303, -0.001, -7.236], [-12.306, -0.001, -5.337], [-9.229, 0.0, -5.343], [-10.769, 2.664, -5.34], [-6.154, 0.001, -5.346], [-7.692, 2.663, -5.351], [-3.079, -0.0, -5.341], [-4.616, 2.663, -5.347], [-0.002, -0.0, -5.34], [-1.538, 2.664, -5.343], [-0.0, 1.776, -4.725], [-10.767, -0.889, -4.725], [-12.307, 1.776, -4.725], [-7.691, -0.889, -4.729], [-9.229, 1.776, -4.727], [-4.617, 4.44, -4.728], [-6.154, 1.776, -4.729], [-1.54, 4.44, -4.726], [-3.078, 1.776, -4.727], [0.0, 1.776, -2.831], [-10.768, -0.888, -2.831], [-12.307, 1.776, -2.831], [-7.692, -0.888, -2.831], [-9.23, 1.776, -2.831], [-4.615, 4.441, -2.831], [-6.153, 1.776, -2.831], [-1.538, 4.441, -2.831], [-3.077, 1.776, -2.831], [-1.538, 0.888, -2.204], [-12.307, -1.776, -2.204], [0.0, 3.553, -2.204], [-9.23, -1.776, -2.204], [-10.768, 0.888, -2.204], [-6.153, 3.553, -2.204], [-7.692, 0.888, -2.204], [-3.077, 3.553, -2.204], [-4.615, 0.888, -2.204], [-1.538, 0.888, -0.317], [-12.307, -1.776, -0.317], [0.0, 3.553, -0.317], [-9.23, -1.776, -0.317], [-10.768, 0.888, -0.317], [-6.153, 3.553, -0.317], [-7.692, 0.888, -0.317], [-3.077, 3.553, -0.317], [-4.615, 0.888, -0.317], [-12.307, 0.0, 0.314], [-9.23, 0.0, 0.314], [-10.768, 2.664, 0.314], [-6.153, 0.0, 0.314], [-7.692, 2.664, 0.314], [-3.077, 0.0, 0.314], [-4.615, 2.664, 0.314], [0.0, 0.0, 0.314], [-1.538, 2.664, 0.314], [-12.307, 0.0, 2.206], [-9.23, 0.0, 2.206], [-10.768, 2.664, 2.206], [-6.153, 0.0, 2.206], [-7.692, 2.664, 2.206], [-3.077, 0.0, 2.206], [-4.615, 2.664, 2.206], [0.0, 0.0, 2.206], [-1.538, 2.664, 2.206], [-1.538, 0.888, 2.831], [-12.307, -1.776, 2.831], [0.0, 3.553, 2.831], [-9.23, -1.776, 2.831], [-10.768, 0.888, 2.831], [-6.153, 3.553, 2.831], [-7.692, 0.888, 2.831], [-3.077, 3.553, 2.831], [-4.615, 0.888, 2.831], [-1.53, 0.886, 4.727], [-12.306, -1.775, 4.735], [0.002, 3.549, 4.728], [-9.23, -1.774, 4.73], [-10.769, 0.892, 4.731], [-6.156, 3.553, 4.721], [-7.694, 0.886, 4.722], [-3.073, 3.557, 4.72], [-4.612, 0.894, 4.718], [0.002, 1.776, 5.362], [-10.768, -0.881, 5.352], [-12.312, 1.775, 5.355], [-7.691, -0.888, 5.35], [-9.226, 1.777, 5.349], [-4.615, 4.446, 5.328], [-6.157, 1.775, 5.337], [-1.53, 4.438, 5.35], [-3.068, 1.78, 5.334], [-4.613, -0.882, 7.206], [-3.067, 1.781, 7.217], [-6.157, 1.774, 7.227], [-1.526, 4.436, 7.25], [-10.766, -0.876, 7.25], [-9.222, 1.778, 7.248], [-12.314, 1.775, 7.258], [-7.686, -0.886, 7.253], [-13.844, -0.887, 7.274], [-4.612, 2.668, 7.816], [-3.074, 0.002, 7.83], [-10.77, 2.67, 7.851], [-6.135, -0.0, 7.858], [-9.223, 0.003, 7.884], [-1.547, 2.664, 7.892], [-7.683, 2.668, 7.876], [-12.306, 0.001, 7.903], [-0.001, 5.333, 7.904], [-4.616, 2.666, 9.674], [-3.074, 0.003, 9.695], [-10.771, 2.673, 9.714], [-6.107, -0.002, 9.762], [-9.213, 0.009, 9.797], [-1.569, 2.668, 9.81], [-7.676, 2.673, 9.796], [-12.301, 0.002, 9.823], [-0.004, 5.34, 9.838], [-6.108, 1.774, 10.36], [-4.556, 4.414, 10.377], [-3.144, 1.749, 10.39], [-1.584, 4.46, 10.411], [-10.746, -0.915, 10.41], [-9.26, 1.807, 10.396], [-7.645, -0.864, 10.394], [-12.274, 1.796, 10.431], [-0.021, 1.802, 10.46], [-7.754, 2.667, 12.48], [-1.805, 2.645, 12.518], [-4.771, 2.711, 12.517], [-12.172, 0.0, 12.536], [-5.917, 0.004, 12.536], [-0.037, 5.328, 12.617], [-9.151, 0.01, 12.495], [-10.855, 2.683, 12.692], [-2.967, 0.002, 12.703], [-7.043, 1.316, 14.894], [-4.253, 1.318, 14.877], [-7.009, -1.338, 14.908], [-4.227, 3.996, 14.892], [-12.62, -1.344, 15.012], [-9.858, 1.328, 14.958], [-12.636, 1.332, 15.005], [-9.831, -1.343, 14.964], [-1.44, 3.992, 15.003], [-1.447, 1.307, 15.013], [-0.098, -0.011, 17.109], [-11.198, -0.008, 17.136], [-5.655, -0.011, 17.074], [-2.856, 2.654, 17.116], [-8.381, 2.654, 17.098], [-11.156, 2.655, 17.21], [-8.424, -0.01, 17.217], [-2.88, -0.009, 17.216], [-0.11, 2.655, 17.327], [-5.611, 2.653, 17.183], [-1.491, 1.321, 19.34], [-12.549, 1.324, 19.34], [-7.012, 1.322, 19.292], [-4.256, 3.99, 19.302], [-9.783, -1.344, 19.311], [-1.488, 3.992, 19.338], [-12.553, -1.35, 19.34], [-7.013, -1.343, 19.29], [-4.256, 1.322, 19.299], [-9.781, 1.323, 19.306], [-2.864, -0.006, 21.4], [-0.094, 2.654, 21.417], [-8.393, -0.014, 21.385], [-5.634, 2.658, 21.388], [-11.167, 2.651, 21.4], [-0.094, -0.01, 21.557], [-11.168, -0.013, 21.53], [-5.628, -0.006, 21.51], [-2.863, 2.658, 21.53], [-8.4, 2.65, 21.513], [-1.473, 1.302, 23.716], [-12.554, 1.341, 23.716], [-7.014, 1.323, 23.653], [-4.247, 4.019, 23.691], [-9.782, -1.373, 23.686], [-1.482, 3.965, 23.723], [-12.546, -1.321, 23.725], [-7.014, -1.342, 23.676], [-4.24, 1.352, 23.679], [-9.788, 1.293, 23.676]]}}, {"contact_face": "(101)", "contact_strains_percent": [3.8, 0.5], "area_angstrom2": 73.8, "formula": "C81Al42Si81Zr16", "electron_barrier_eV": 0.99, "hole_barrier_eV": 1.92, "interface_energy_J_per_m2": 2.14, "rough_electron_barrier_at_the_opposite_face_eV": 1.34, "k_mesh": [4, 4, 1], "largest_force_eV_per_angstrom": 0.07, "relaxation_settled": true, "thickest_mixed_layer_angstrom": 0.0, "contact_atoms": 58, "contact_atoms_over_3.6_angstrom_from_the_semiconductors": 40, "structure_from_the_learned_potential": {"lattice_angstrom": [[-1.538, -7.993, 0.0], [9.23, 0.0, 0.0], [-1.467, 3.823, 37.032]], "species": ["Al", "Al", "Al", "Al", "Al", "Al", "Zr", "Zr", "Al", "Al", "Zr", "Zr", "Al", "Al", "C", "C", "C", "C", "C", "C", "C", "C", "C", "Si", "Si", "Si", "Si", "Si", "Si", "Si", "Si", "Si", "C", "C", "C", "C", "C", "C", "C", "C", "C", "Si", "Si", "Si", "Si", "Si", "Si", "Si", "Si", "Si", "C", "C", "C", "C", "C", "C", "C", "C", "C", "Si", "Si", "Si", "Si", "Si", "Si", "Si", "Si", "Si", "C", "C", "C", "C", "C", "C", "C", "C", "C", "Si", "Si", "Si", "Si", "Si", "Si", "Si", "Si", "Si", "C", "C", "C", "C", "C", "C", "C", "C", "C", "Si", "Si", "Si", "Si", "Si", "Si", "Si", "Si", "Si", "C", "C", "C", "C", "C", "C", "C", "C", "C", "Si", "Si", "Si", "Si", "Si", "Si", "Si", "Si", "Si", "C", "C", "C", "C", "C", "C", "C", "C", "C", "Si", "Si", "Si", "Si", "Si", "Si", "Si", "Si", "Si", "C", "C", "C", "C", "C", "C", "C", "C", "C", "Si", "Si", "Si", "Si", "Si", "Si", "Si", "Si", "Si", "C", "C", "C", "C", "C", "C", "C", "C", "C", "Si", "Si", "Si", "Si", "Si", "Si", "Si", "Si", "Si", "Al", "Al", "Zr", "Zr", "Al", "Al", "Zr", "Zr", "Al", "Al", "Al", "Al", "Al", "Al", "Al", "Al", "Al", "Al", "Zr", "Zr", "Al", "Al", "Zr", "Zr", "Al", "Al", "Al", "Al", "Al", "Al", "Al", "Al", "Al", "Al", "Zr", "Zr", "Al", "Al", "Zr", "Zr", "Al", "Al", "Al", "Al"], "cartesian_positions_angstrom": [[3.498, -3.057, -14.418], [2.731, -6.99, -14.294], [6.079, -1.557, -14.2], [5.098, -5.477, -13.929], [7.799, -4.037, -13.664], [7.04, -7.93, -13.611], [0.242, -6.435, -12.809], [1.298, -2.789, -12.574], [3.399, -0.9, -12.504], [3.002, -5.252, -12.014], [5.078, -3.117, -12.175], [4.547, -7.755, -12.144], [7.82, -2.007, -12.068], [6.749, -5.721, -11.887], [1.565, -4.451, -10.511], [3.088, -1.792, -10.537], [-0.024, -1.85, -10.488], [0.003, -7.098, -10.458], [6.2, -1.768, -10.435], [6.129, -7.053, -10.328], [3.138, -7.035, -10.37], [7.631, -4.542, -10.311], [4.59, -4.404, -10.302], [1.522, -0.88, -9.91], [-0.032, -3.632, -9.844], [1.529, -6.239, -9.808], [3.053, -3.522, -9.761], [4.616, -0.865, -9.817], [7.726, -0.856, -9.748], [7.743, -6.278, -9.666], [6.179, -3.577, -9.679], [4.631, -6.153, -9.656], [1.533, -0.898, -7.954], [-0.001, -3.573, -7.916], [1.539, -6.208, -7.901], [4.615, -0.888, -7.91], [3.058, -3.535, -7.876], [7.701, -0.891, -7.869], [7.699, -6.239, -7.807], [6.149, -3.543, -7.818], [4.616, -6.203, -7.801], [1.527, -7.994, -7.282], [1.521, -2.656, -7.268], [0.01, -5.331, -7.234], [7.707, -2.67, -7.238], [3.063, -5.318, -7.229], [0.016, -0.021, -7.229], [4.6, -2.655, -7.235], [4.613, -7.995, -7.234], [6.162, -5.332, -7.194], [0.004, -5.326, -5.342], [3.069, -5.324, -5.341], [1.531, -2.662, -5.363], [0.004, -0.008, -5.341], [6.156, -5.328, -5.32], [4.608, -2.661, -5.346], [1.534, -7.995, -5.372], [7.697, -2.666, -5.347], [4.613, -8.0, -5.345], [7.698, -6.22, -4.716], [1.537, -6.22, -4.721], [0.003, -3.552, -4.718], [7.694, -0.891, -4.718], [4.611, -6.217, -4.718], [3.069, -3.549, -4.721], [1.541, -0.892, -4.722], [6.153, -3.548, -4.717], [4.609, -0.886, -4.722], [7.692, -6.217, -2.831], [1.538, -6.217, -2.831], [0.0, -3.553, -2.831], [7.692, -0.888, -2.831], [4.615, -6.217, -2.831], [3.077, -3.553, -2.831], [1.538, -0.888, -2.831], [6.153, -3.553, -2.831], [4.615, -0.888, -2.831], [6.153, -7.105, -2.204], [0.0, -7.105, -2.204], [7.692, -4.441, -2.204], [6.153, -1.776, -2.204], [3.077, -7.105, -2.204], [1.538, -4.441, -2.204], [0.0, -1.776, -2.204], [4.615, -4.441, -2.204], [3.077, -1.776, -2.204], [6.153, -7.105, -0.317], [0.0, -7.105, -0.317], [7.692, -4.441, -0.317], [6.153, -1.776, -0.317], [3.077, -7.105, -0.317], [1.538, -4.441, -0.317], [0.0, -1.776, -0.317], [4.615, -4.441, -0.317], [3.077, -1.776, -0.317], [0.0, -5.329, 0.314], [3.077, -5.329, 0.314], [1.538, -2.664, 0.314], [0.0, 0.0, 0.314], [6.153, -5.329, 0.314], [4.615, -2.664, 0.314], [1.538, -7.993, 0.314], [7.692, -2.664, 0.314], [4.615, -7.993, 0.314], [0.0, -5.329, 2.206], [3.077, -5.329, 2.206], [1.538, -2.664, 2.206], [0.0, 0.0, 2.206], [6.153, -5.329, 2.206], [4.615, -2.664, 2.206], [1.538, -7.993, 2.206], [7.692, -2.664, 2.206], [4.615, -7.993, 2.206], [6.153, -7.105, 2.831], [0.0, -7.105, 2.831], [7.692, -4.441, 2.831], [6.153, -1.776, 2.831], [3.077, -7.105, 2.831], [1.538, -4.441, 2.831], [0.0, -1.776, 2.831], [4.615, -4.441, 2.831], [3.077, -1.776, 2.831], [6.152, -7.109, 4.714], [0.004, -7.108, 4.721], [7.691, -4.435, 4.719], [6.146, -1.777, 4.727], [3.082, -7.112, 4.72], [1.541, -4.44, 4.724], [-0.001, -1.766, 4.722], [4.613, -4.443, 4.726], [3.077, -1.775, 4.729], [7.688, -6.217, 5.326], [1.548, -6.224, 5.337], [0.001, -3.54, 5.337], [7.682, -0.888, 5.347], [4.62, -6.222, 5.345], [3.078, -3.55, 5.354], [1.542, -0.888, 5.356], [6.149, -3.554, 5.352], [4.611, -0.887, 5.365], [7.688, -6.218, 7.202], [1.56, -6.225, 7.223], [-0.0, -3.53, 7.224], [4.627, -6.223, 7.236], [6.145, -3.558, 7.246], [7.669, -0.885, 7.24], [3.082, -3.547, 7.256], [1.54, -0.893, 7.266], [4.604, -0.882, 7.279], [0.007, -5.326, 7.773], [9.214, 0.004, 7.832], [3.101, -5.329, 7.848], [7.672, -2.662, 7.864], [6.161, -5.336, 7.874], [1.543, -2.675, 7.889], [4.603, -7.983, 7.89], [1.528, -7.983, 7.903], [4.623, -2.662, 7.904], [0.03, -5.32, 9.604], [9.195, -0.003, 9.71], [3.137, -5.326, 9.737], [7.652, -2.659, 9.768], [6.183, -5.354, 9.781], [4.637, -2.656, 9.812], [1.546, -2.692, 9.845], [4.584, -7.976, 9.825], [1.511, -7.974, 9.872], [-0.062, -3.592, 10.316], [1.561, -6.116, 10.333], [7.789, -6.22, 10.345], [1.46, -0.9, 10.393], [7.66, -0.885, 10.393], [3.14, -3.58, 10.437], [4.646, -6.201, 10.483], [4.604, -0.887, 10.506], [6.168, -3.594, 10.521], [8.207, -4.738, 12.446], [8.97, -0.772, 12.543], [1.46, -3.125, 12.546], [0.749, -7.354, 12.562], [3.03, -5.651, 12.756], [3.946, -1.735, 12.943], [6.263, -0.092, 13.152], [5.514, -4.198, 13.366], [7.278, -6.633, 14.075], [8.05, -2.69, 14.113], [0.7, -5.176, 14.448], [1.509, -1.169, 14.551], [2.375, -7.614, 14.838], [3.111, -3.639, 14.836], [4.76, -6.092, 15.294], [5.558, -2.044, 15.264], [7.285, -4.573, 15.909], [8.053, -0.566, 15.87], [-0.112, -7.062, 16.405], [0.668, -3.095, 16.413], [2.287, -5.526, 16.804], [3.057, -1.522, 16.819], [4.648, -3.961, 17.246], [3.881, -7.961, 17.26], [6.446, -6.471, 17.788], [7.229, -2.474, 17.785], [-0.283, -4.954, 18.296], [0.477, -0.965, 18.29], [2.204, -3.428, 18.752], [1.432, -7.411, 18.744], [3.922, -5.875, 19.218], [4.712, -1.901, 19.2], [6.416, -4.37, 19.71], [7.203, -0.38, 19.719], [-1.004, -6.871, 20.245], [-0.232, -2.9, 20.278], [1.358, -5.315, 20.689], [2.105, -1.323, 20.682], [3.742, -3.712, 21.102], [2.972, -7.806, 21.073], [5.619, -6.276, 21.592], [6.365, -2.286, 21.58], [8.005, -4.809, 22.289], [8.899, -0.784, 22.22]]}, "structure_relaxed_in_r2scan": {"lattice_angstrom": [[-1.538, -7.993, 0.0], [9.23, 0.0, 0.0], [-1.244, 3.766, 37.054]], "species": ["Al", "Al", "Al", "Al", "Al", "Al", "Zr", "Zr", "Al", "Al", "Zr", "Zr", "Al", "Al", "C", "C", "C", "C", "C", "C", "C", "C", "C", "Si", "Si", "Si", "Si", "Si", "Si", "Si", "Si", "Si", "C", "C", "C", "C", "C", "C", "C", "C", "C", "Si", "Si", "Si", "Si", "Si", "Si", "Si", "Si", "Si", "C", "C", "C", "C", "C", "C", "C", "C", "C", "Si", "Si", "Si", "Si", "Si", "Si", "Si", "Si", "Si", "C", "C", "C", "C", "C", "C", "C", "C", "C", "Si", "Si", "Si", "Si", "Si", "Si", "Si", "Si", "Si", "C", "C", "C", "C", "C", "C", "C", "C", "C", "Si", "Si", "Si", "Si", "Si", "Si", "Si", "Si", "Si", "C", "C", "C", "C", "C", "C", "C", "C", "C", "Si", "Si", "Si", "Si", "Si", "Si", "Si", "Si", "Si", "C", "C", "C", "C", "C", "C", "C", "C", "C", "Si", "Si", "Si", "Si", "Si", "Si", "Si", "Si", "Si", "C", "C", "C", "C", "C", "C", "C", "C", "C", "Si", "Si", "Si", "Si", "Si", "Si", "Si", "Si", "Si", "C", "C", "C", "C", "C", "C", "C", "C", "C", "Si", "Si", "Si", "Si", "Si", "Si", "Si", "Si", "Si", "Al", "Al", "Zr", "Zr", "Al", "Al", "Zr", "Zr", "Al", "Al", "Al", "Al", "Al", "Al", "Al", "Al", "Al", "Al", "Zr", "Zr", "Al", "Al", "Zr", "Zr", "Al", "Al", "Al", "Al", "Al", "Al", "Al", "Al", "Al", "Al", "Zr", "Zr", "Al", "Al", "Zr", "Zr", "Al", "Al", "Al", "Al"], "cartesian_positions_angstrom": [[3.248, -2.935, -14.401], [2.49, -6.916, -14.318], [5.762, -1.393, -14.142], [4.99, -5.366, -13.974], [7.517, -3.887, -13.684], [6.821, -7.842, -13.632], [0.04, -6.44, -12.755], [0.87, -2.46, -12.765], [3.273, -0.874, -12.475], [2.526, -4.898, -12.41], [4.915, -3.128, -12.176], [4.349, -7.481, -12.159], [7.499, -1.879, -12.058], [6.585, -5.585, -11.819], [1.584, -4.455, -10.527], [3.124, -1.77, -10.504], [-0.046, -1.824, -10.532], [0.015, -7.106, -10.462], [6.2, -1.79, -10.402], [6.11, -7.042, -10.327], [3.129, -7.086, -10.29], [7.673, -4.548, -10.33], [4.668, -4.416, -10.272], [1.531, -0.891, -9.912], [-0.008, -3.612, -9.873], [1.551, -6.238, -9.819], [3.089, -3.546, -9.804], [4.636, -0.875, -9.766], [7.725, -0.843, -9.745], [7.75, -6.276, -9.69], [6.217, -3.583, -9.665], [4.618, -6.162, -9.629], [1.541, -0.906, -7.953], [0.014, -3.57, -7.932], [1.543, -6.211, -7.898], [4.63, -0.907, -7.873], [3.076, -3.549, -7.894], [7.711, -0.89, -7.868], [7.706, -6.249, -7.822], [6.18, -3.553, -7.808], [4.623, -6.208, -7.78], [1.536, -7.999, -7.282], [1.539, -2.667, -7.281], [0.016, -5.333, -7.248], [7.726, -2.672, -7.239], [3.067, -5.323, -7.23], [0.028, -0.022, -7.234], [4.617, -2.673, -7.233], [4.622, -8.001, -7.223], [6.175, -5.339, -7.195], [0.007, -5.326, -5.348], [3.073, -5.328, -5.338], [1.541, -2.666, -5.366], [0.012, -0.011, -5.341], [6.164, -5.333, -5.318], [4.615, -2.672, -5.341], [1.539, -7.997, -5.368], [7.708, -2.668, -5.344], [4.621, -8.005, -5.335], [7.704, -6.222, -4.718], [1.539, -6.22, -4.724], [0.01, -3.554, -4.721], [7.702, -0.895, -4.717], [4.616, -6.22, -4.718], [3.074, -3.554, -4.721], [1.546, -0.896, -4.725], [6.161, -3.554, -4.718], [4.614, -0.893, -4.724], [7.692, -6.217, -2.831], [1.538, -6.217, -2.831], [0.0, -3.553, -2.831], [7.692, -0.888, -2.831], [4.615, -6.217, -2.831], [3.077, -3.553, -2.831], [1.538, -0.888, -2.831], [6.153, -3.553, -2.831], [4.615, -0.888, -2.831], [6.153, -7.105, -2.204], [0.0, -7.105, -2.204], [7.692, -4.441, -2.204], [6.153, -1.776, -2.204], [3.077, -7.105, -2.204], [1.538, -4.441, -2.204], [0.0, -1.776, -2.204], [4.615, -4.441, -2.204], [3.077, -1.776, -2.204], [6.153, -7.105, -0.317], [0.0, -7.105, -0.317], [7.692, -4.441, -0.317], [6.153, -1.776, -0.317], [3.077, -7.105, -0.317], [1.538, -4.441, -0.317], [0.0, -1.776, -0.317], [4.615, -4.441, -0.317], [3.077, -1.776, -0.317], [0.0, -5.329, 0.314], [3.077, -5.329, 0.314], [1.538, -2.664, 0.314], [0.0, 0.0, 0.314], [6.153, -5.329, 0.314], [4.615, -2.664, 0.314], [1.538, -7.993, 0.314], [7.692, -2.664, 0.314], [4.615, -7.993, 0.314], [0.0, -5.329, 2.206], [3.077, -5.329, 2.206], [1.538, -2.664, 2.206], [0.0, 0.0, 2.206], [6.153, -5.329, 2.206], [4.615, -2.664, 2.206], [1.538, -7.993, 2.206], [7.692, -2.664, 2.206], [4.615, -7.993, 2.206], [6.153, -7.105, 2.831], [0.0, -7.105, 2.831], [7.692, -4.441, 2.831], [6.153, -1.776, 2.831], [3.077, -7.105, 2.831], [1.538, -4.441, 2.831], [0.0, -1.776, 2.831], [4.615, -4.441, 2.831], [3.077, -1.776, 2.831], [6.156, -7.112, 4.712], [0.005, -7.113, 4.722], [7.693, -4.442, 4.72], [6.149, -1.785, 4.726], [3.086, -7.114, 4.718], [1.541, -4.445, 4.724], [0.002, -1.774, 4.721], [4.616, -4.446, 4.723], [3.08, -1.781, 4.724], [7.69, -6.222, 5.332], [1.551, -6.23, 5.337], [0.003, -3.547, 5.341], [7.685, -0.894, 5.343], [4.625, -6.225, 5.344], [3.08, -3.556, 5.352], [1.546, -0.897, 5.352], [6.152, -3.563, 5.357], [4.614, -0.892, 5.359], [7.696, -6.228, 7.208], [1.564, -6.235, 7.222], [0.001, -3.544, 7.229], [4.635, -6.229, 7.232], [6.15, -3.572, 7.252], [7.678, -0.898, 7.228], [3.085, -3.557, 7.249], [1.547, -0.907, 7.26], [4.608, -0.894, 7.266], [0.015, -5.339, 7.788], [9.222, -0.012, 7.831], [3.11, -5.338, 7.848], [7.674, -2.671, 7.875], [6.17, -5.352, 7.897], [1.546, -2.69, 7.888], [4.61, -7.995, 7.877], [1.533, -7.996, 7.899], [4.627, -2.672, 7.904], [0.045, -5.336, 9.627], [9.218, -0.025, 9.698], [3.155, -5.331, 9.728], [7.66, -2.666, 9.768], [6.203, -5.377, 9.813], [4.643, -2.668, 9.801], [1.554, -2.711, 9.843], [4.595, -7.994, 9.792], [1.528, -7.987, 9.871], [-0.062, -3.604, 10.324], [1.596, -6.124, 10.329], [7.805, -6.255, 10.39], [1.474, -0.921, 10.403], [7.673, -0.887, 10.399], [3.161, -3.591, 10.445], [4.646, -6.231, 10.484], [4.628, -0.908, 10.497], [6.172, -3.601, 10.551], [8.17, -4.639, 12.477], [8.93, -0.716, 12.546], [1.443, -3.047, 12.542], [0.617, -7.21, 12.584], [3.026, -5.594, 12.807], [3.897, -1.611, 12.95], [6.232, -0.029, 13.151], [5.502, -4.068, 13.361], [7.255, -6.553, 14.094], [8.017, -2.594, 14.157], [0.671, -5.068, 14.489], [1.48, -1.094, 14.569], [2.325, -7.506, 14.838], [3.089, -3.558, 14.852], [4.726, -6.002, 15.271], [5.512, -1.952, 15.282], [7.241, -4.501, 15.936], [8.04, -0.485, 15.914], [-0.158, -6.987, 16.42], [0.627, -2.996, 16.435], [2.242, -5.445, 16.842], [3.023, -1.439, 16.856], [4.623, -3.889, 17.262], [3.856, -7.873, 17.261], [6.403, -6.387, 17.8], [7.188, -2.392, 17.803], [-0.327, -4.872, 18.31], [0.452, -0.884, 18.318], [2.176, -3.343, 18.772], [1.395, -7.348, 18.76], [3.894, -5.809, 19.228], [4.675, -1.82, 19.213], [6.386, -4.3, 19.736], [7.157, -0.297, 19.737], [-1.053, -6.808, 20.292], [-0.274, -2.817, 20.301], [1.332, -5.255, 20.674], [2.089, -1.256, 20.709], [3.715, -3.663, 21.132], [2.935, -7.708, 21.098], [5.548, -6.208, 21.605], [6.335, -2.207, 21.586], [8.008, -4.719, 22.245], [8.834, -0.736, 22.259]]}}], "notes_on_the_results": {"notes": ["the search could add or remove atoms at the chemical potentials given, as if from a reservoir, and the interface energy includes what that gained; had the two crystals been their only source, with pure elements left over, the same cells would give 2.18 J/m², or less if those elements reacted in turn"]}, "run_times": ["structure search with the learned potential PET-MAD, 2 runs (220 to 240 atoms): 852 to 1,035 s each on 16 vCPUs (Intel Xeon).", "r²SCAN relaxation in our DFT code, 2 runs (220 to 240 atoms): 298 to 941 s each on 16 vCPUs (AMD EPYC, Intel Xeon).", "r²SCAN single point in our DFT code (240 atoms): 1,169 s on 16 vCPUs (Intel Xeon).", "r²SCAN single point in our DFT code (220 atoms): 161 s on 16 vCPUs (AMD EPYC)."]}